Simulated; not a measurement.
{"formula": "K6FeF12", "space_group": "R-3", "property": "magnetic ground state among collinear orders", "method": {"name": "r²SCAN+U (U = 2.5 eV on Fe)", "program": "dft", "known_error": "On oxides and halides with a U in our tests, it told rightly whether a magnet has a net moment or is an antiferromagnet in 158 of 184, missed measured ordered moments by 0.3 μB on average, and gave an order to 10 of 11 that really have none. Its competing phases and elements may have used any of our builds. Put on one zero, their energies agreed within 0.13 meV per atom in nine of ten, but about one magnetic run in fifty ended in another state."}, "notes": ["The moments are spins alone, and a site's is that within a sphere whose radius is about 0.4 of its atom's shortest bond.", "A label such as F1 counts that element's sites, in the structure's order.", "In our tests on five chlorides and bromides, the gap in r²SCAN with a U was up to 1.5 eV too narrow. We have tested no fluoride, whose gap may be several eV too narrow."], "caution": "Some of these results are doubtful; see the notes after them.", "values": {"magnetic_order": "ferrimagnetic", "kind_of_order_is_decided_in_this_method": false, "net_moment_μB_per_formula_unit": 2.0, "magnetisation_T": 0.067, "site_moments_μB": {"Fe": 4.11, "F1": 0.09, "F2": -0.48}, "list_of_orders": [{"order": "parallel spins on Fe with F2 opposed", "energy_meV_per_magnetic_atom": 0}, {"order": "spins opposed in all of the Fe–Fe pairs at 7.14 Å, with other directions of the spins on F (a net 3.0 μB per formula unit)", "energy_meV_per_magnetic_atom": 0.4}, {"order": "parallel spins, with other directions of the spins on F (a net 8.0 μB per formula unit)", "energy_meV_per_magnetic_atom": 0.9}, {"order": "spins opposed in 1/3 of the Fe–Fe pairs at 7.14 Å", "energy_meV_per_magnetic_atom": 1.8}]}, "structure": {"cell": {"a": 10.874, "c": 10.202}, "sites": [["K", "18f", 0.0569, 0.4841, 0.327], ["Fe", "3a", 0, 0, 0], ["F", "18f", 0.0355, 0.1648, 0.8944], ["F", "18f", 0.0682, 0.4935, 0.059]], "relaxed_in": "r²SCAN+U (U = 2.5 eV on Fe)", "starting_structure": "a calculated one from the Alexandria database"}, "ground_state": {"method": "r²SCAN+U", "program": "dft", "energy_above_hull_meV_per_atom": 45}, "notes_on_the_results": {"notes": ["By their coarse meshes of k-points, the list's energies can be several meV off.", "The magnetic order is undecided, since the lowest states are too close to rank with confidence. One of them has a net moment of 3.0 μB per formula unit, and the values are for another.", "This is the lowest state found from 24 collinear starts. The list's distances and energies, per Fe, are from rougher runs with fewer k-points, on one structure close to the final one. With the full k-points, and relaxed only where that promised a gain, the best other state whose large spins aren't parallel lies 0.4 meV per Fe higher. In the rougher runs, an opposed order at +3.3 meV per Fe has a gap in r²SCAN+U that is 0.16 eV wider than parallel spins'. Spins are opposed in all of the contacts between its F₂ radicals and their nearest Fe atoms, at 4.73 to 4.74 Å. In the list, each spin on F was started as it lies to its nearest metal spin in this state, unless it has other directions. Spins are parallel on the metal atoms, but some on F are opposed to them, so it's in effect a ferrimagnet. The list leaves out further states."]}}